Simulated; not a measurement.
{"molecule": "TaCl4", "what": "The cross section and rate for the ionisation of tantalum tetrachloride by electrons, with its polarisability, in the gas", "formula": "Cl4Ta", "about": "Each species is calculated as one molecule in vacuum, in its lowest form found. Molecules are chosen to fill series, and some have never been made.", "series": ["The ions of MCl4, in the gas", "The ions of TaCl3X, in the gas", "The ions of TaX4, in the gas", "The ions of TaH₄₋ₙClₙ, in the gas", "The ions of TaMe₄₋ₙClₙ, in the gas", "The ions of TaF₄₋ₙClₙ, in the gas", "The ions of TaClₙ, in the gas", "The ions of TaCl₄₋ₙBrₙ, in the gas", "The ions of TaCl₄₋ₙIₙ, in the gas", "The ions of TaCl₄₋ₙ(NH2)ₙ, in the gas", "The ions of TaCl₄₋ₙ(NMe2)ₙ, in the gas", "The ions of TaCl₄₋ₙ(OH)ₙ, in the gas", "The ions of TaCl₄₋ₙ(OMe)ₙ, in the gas", "The ions of TaCl₄₋ₙ(OEt)ₙ, in the gas"], "method": {"structure": "The lowest form found of the neutral, a doublet, from starts that the learned potential OrbMol-v2 proposed. It was relaxed in ωB97X-D3(BJ), in PySCF.", "cross_section": "The binary-encounter-Bethe (BEB) model of Kim and Rudd (Phys. Rev. A 50, 3954), a formula with no fitted constant, on the binding and kinetic energies of Hartree–Fock orbitals from PySCF 2.15.1. Those are in def2-TZVP. The level with the largest share (94%) of the orbital that ωB97X-D3(BJ)'s ion lacks is moved to ωB97M-V's vertical ionisation energy, as is any that lies above that, and the others keep Hartree–Fock's energies, which are often too deep. The rates depend strongly on those levels, so they're rougher than the peak. It's the total over all the ions that a collision gives, but leaves out excitation followed by autoionisation. Orbitals of like energies are listed together. Atoms beyond Ne have that basis uncontracted, and SBKJC core potentials, after Huo and Kim (Chem. Phys. Lett. 319, 576). Ionisation from those cores is left out.", "on_G₀W₀'s_levels": "The same sum, on ωB97X-D3(BJ)'s orbitals in that basis, with their binding energies from PySCF's G₀W₀ (density-fitted, by analytic continuation), and with no level moved. Each estimates a band of the photoelectron spectrum, without spin–orbit coupling, though beyond about 20 eV a real band often breaks up into satellites. Levels that DFT puts deeper than 40 eV only keep DFT's energies, and are marked so. A level's make-up is Löwdin's, in the free atoms' orbitals. Each spin has levels of its own, which only roughly stand for the ion's multiplets.", "dipole_and_polarisability": "ωB97M-V without its VV10 term, in PySCF, with all electrons in x2c-TZVPPall and diffuse functions. The polarisability is the electronic part alone, from the dipole in small static fields."}, "checks_against_measurements": ["On 1 measured peak cross section of a transition metal's compound, BEB on Hartree–Fock's levels is off by 0.30 Å² (2.0%), but that is too few to judge. BEB on G₀W₀'s levels is off by 9.7%.", "The rates, and the cross sections away from the peak, aren't checked.", "On 23 measured first photoelectron bands of transition metals' compounds (mostly closed shells), G₀W₀ is off by a mean of 0.25 eV (2.6%) and at most 0.7 eV, which passes the limit of 5% that was set beforehand. Their deeper levels aren't checked.", "On 16 measured polarisabilities (of hydrides, halides, three metallocenes and OsO4), ωB97M-V is off by a mean of 0.31 Å³ (3.6%), which passes the limit of 6% that was set beforehand, as do its trends. It had no case like this one, so this counts as unchecked."], "vertical_ionisation_energy_eV": {"ωB97M-V": 7.76, "PBE0-D3(BJ)": 7.63, "r²SCAN-D4": 7.49, "B2GP-PLYP-D3(BJ)": 7.47, "CCSD(T)": 7.55}, "Hartree–Fock_orbitals_[binding_eV,kinetic_eV,electrons]": [[9.6, 41.2, 1, "moved to the ionisation energy"], [12.9, 24.1, 4], [13.1, 23.9, 2], [13.8, 22.2, 3], [14.0, 22.1, 4], [14.7, 21.4, 2], [14.7, 26.7, 4], [15.2, 26.0, 2], [15.4, 27.0, 1], [15.8, 23.5, 2], [29.8, 16.2, 6], [30.4, 14.6, 2], [50.7, 46.8, 1], [52.3, 46.2, 4], [53.5, 45.9, 1], [91.1, 36.0, 2]], "BEB_cross_section_Å²": {"8 eV": 0.0233, "10 eV": 0.233, "12 eV": 0.425, "15 eV": 1.48, "20 eV": 5.5, "30 eV": 10.7, "50 eV": 14.8, "70 eV": 15.6, "100 eV": 15.1, "200 eV": 11.9, "500 eV": 6.87, "1000 eV": 4.14}, "its_peak": {"eV": 72, "Å²": 15.6}, "BEB_rate_coefficient_for_Maxwellian_electrons_m³_per_s": {"kT = 2 eV": {"value": 3.5e-16, "with_the_methods'_highest_and_lowest_ionisation_energies": [3.5e-16, 4e-16]}, "kT = 3 eV": {"value": 2.7e-15, "with_the_methods'_highest_and_lowest_ionisation_energies": [2.7e-15, 2.9e-15]}, "kT = 5 eV": {"value": 1.9e-14, "with_the_methods'_highest_and_lowest_ionisation_energies": [1.9e-14, 2e-14]}, "kT = 10 eV": {"value": 1.1e-13, "with_the_methods'_highest_and_lowest_ionisation_energies": [1.1e-13, 1.1e-13]}}, "on_G₀W₀'s_levels": {"G₀W₀_levels_[binding_eV,kinetic_eV,electrons,make-up]": [[7.6, 41.3, 1, "61% Ta 5d, 33% Cl 3p"], [12.1, 24.4, 6, "100% Cl 3p"], [12.8, 22.5, 3, "93% Cl 3p"], [13.0, 22.5, 4, "96% Cl 3p"], [13.5, 22.9, 2, "72% Cl 3p, 26% Ta 5d"], [13.7, 22.0, 1, "75% Cl 3p, 25% Ta 5d"], [13.7, 27.0, 4, "79% Cl 3p"], [14.1, 27.4, 2, "74% Cl 3p, 22% Ta 5d"], [14.6, 23.3, 2, "82% Cl 3p"], [25.1, 16.3, 6, "92% Cl 3s"], [25.4, 14.6, 2, "83% Cl 3s"], [46.8, 46.3, 3, "98% Ta 5p", "DFT's"], [47.5, 46.1, 3, "98% Ta 5p", "DFT's"], [81.6, 36.5, 2, "98% Ta 5s", "DFT's"]], "BEB_cross_section_Å²": {"8 eV": 0.0433, "10 eV": 0.264, "12 eV": 0.463, "15 eV": 2.59, "20 eV": 7.22, "30 eV": 13.0, "50 eV": 17.4, "70 eV": 18.0, "100 eV": 17.3, "200 eV": 13.3, "500 eV": 7.65, "1000 eV": 4.59}, "its_peak": {"eV": 68, "Å²": 18.0}, "BEB_rate_coefficient_for_Maxwellian_electrons_m³_per_s": {"kT = 2 eV": 4.9e-16, "kT = 3 eV": 3.8e-15, "kT = 5 eV": 2.5e-14, "kT = 10 eV": 1.3e-13}, "agreement": "Its first level, at 7.58 eV, is 2% below ωB97M-V's vertical ionisation energy without its spin–orbit shift. Its peak is 15% above that on Hartree–Fock's levels, and its rate at kT = 3 eV is 38% above theirs."}, "in_ωB97M-V": {"dipole_moment_D": 0.0, "mean_polarisability_Å³": 14.7}, "atoms_in_ωB97X-D3(BJ)_Å": "Ta 0.000 0.000 0.000; Cl 0.686 -1.933 -0.987; Cl 1.107 1.971 -0.264; Cl 0.227 -0.437 2.222; Cl -2.019 0.397 -0.971", "run_times": ["ωB97X-D3(BJ) relaxations of a neutral species, with its vibrations, and its single points in four functionals and with spin–orbit coupling, and its ions at that structure, its Hartree–Fock orbitals and its dipole in small fields, in PySCF (5 atoms): 790 s on 8 vCPUs (AMD EPYC).", "ωB97X-D3(BJ) single points of a neutral and its cation, with the neutral's Hartree–Fock orbitals and G0W0 levels, in PySCF (5 atoms): 73 s on 4 vCPUs (AMD EPYC)."]}